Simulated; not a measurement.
{"formula": "C12H12N6O8", "space_group": "P2_1/c", "property": "electric field gradients and quadrupole couplings", "method": {"name": "r²SCAN+rVV10", "program": "dft", "known_error": "In our tests on 74 crystals, 83 quadrupole couplings of various elements lay typically 10% from the measured ones, and within 25% four times in five, though small ones can be far off."}, "notes": ["The gradients are for atoms at rest. Vzz is the tensor's principal value of largest size. A coupling is the size of eQVzz/h, for the isotope's tabulated quadrupole moment Q (Stone, IAEA, INDC(NDS)-0833, 2021). A site's number counts its element's sites in the structure's order.", "Our tests had no ²H, and no ¹⁴N in a molecule. Where water or a CH₃, NH₃ or NH₄ group turns, a measured coupling is an average, and can be far smaller.", "The remaining notes are on the crystal's structure and ground state.", "In a crystal of molecules, the gap in r²SCAN+rVV10 was typically 35 to 45% narrower than by G₀W₀ in our tests."], "structure": {"cell": {"a": 5.175, "b": 6.324, "c": 21.667, "beta": 99.14}, "sites": [["C", "4e", 0.0546, 0.2311, 0.3337], ["C", "4e", 0.1376, 0.5769, 0.3837], ["C", "4e", 0.3149, 0.8687, 0.8376], ["C", "4e", 0.3248, 0.0065, 0.5401], ["C", "4e", 0.3675, 0.1814, 0.506], ["C", "4e", 0.3955, 0.0496, 0.8004], ["H", "4e", 0.135, 0.6438, 0.5984], ["H", "4e", 0.1896, 0.0075, 0.5735], ["H", "4e", 0.2094, 0.7452, 0.3044], ["H", "4e", 0.2717, 0.1689, 0.0109], ["H", "4e", 0.2962, 0.1528, 0.2696], ["H", "4e", 0.4879, 0.7148, 0.3607], ["O", "4e", 0.0677, 0.5655, 0.1711], ["O", "4e", 0.0933, 0.6986, 0.4244], ["O", "4e", 0.4126, 0.656, 0.5647], ["O", "4e", 0.4172, 0.5426, 0.7277], ["N", "4e", 0.0156, 0.1159, 0.8763], ["N", "4e", 0.246, 0.2275, 0.7978], ["N", "4e", 0.4564, 0.6761, 0.0341]], "relaxed_in": "r²SCAN+rVV10", "starting_structure": "a measured one from the Crystallography Open Database"}, "values": {"sites": {"C1": {"Vzz_1e21_V_per_m2": 2.59, "asymmetry": 0.66}, "C2": {"Vzz_1e21_V_per_m2": 3.82, "asymmetry": 0.57}, "C3": {"Vzz_1e21_V_per_m2": 0.82, "asymmetry": 0.73}, "C4": {"Vzz_1e21_V_per_m2": -2.95, "asymmetry": 0.17}, "C5": {"Vzz_1e21_V_per_m2": -3.01, "asymmetry": 0.22}, "C6": {"Vzz_1e21_V_per_m2": 3.95, "asymmetry": 0.51}, "H1": {"Vzz_1e21_V_per_m2": 2.49, "asymmetry": 0.2, "isotope": "2H", "quadrupole_coupling_size_MHz": 0.172, "highest_NQR_line_MHz": 0.137}, "H2": {"Vzz_1e21_V_per_m2": 2.66, "asymmetry": 0.09, "isotope": "2H", "quadrupole_coupling_size_MHz": 0.184, "highest_NQR_line_MHz": 0.142}, "H3": {"Vzz_1e21_V_per_m2": 2.62, "asymmetry": 0.02, "isotope": "2H", "quadrupole_coupling_size_MHz": 0.181, "highest_NQR_line_MHz": 0.136}, "H4": {"Vzz_1e21_V_per_m2": 2.74, "asymmetry": 0.08, "isotope": "2H", "quadrupole_coupling_size_MHz": 0.189, "highest_NQR_line_MHz": 0.146}, "H5": {"Vzz_1e21_V_per_m2": 2.68, "asymmetry": 0.19, "isotope": "2H", "quadrupole_coupling_size_MHz": 0.185, "highest_NQR_line_MHz": 0.148}, "H6": {"Vzz_1e21_V_per_m2": 2.77, "asymmetry": 0.05, "isotope": "2H", "quadrupole_coupling_size_MHz": 0.192, "highest_NQR_line_MHz": 0.146}, "O1": {"Vzz_1e21_V_per_m2": -14.3, "asymmetry": 0.3, "isotope": "17O", "quadrupole_coupling_size_MHz": 8.84, "highest_NQR_line_MHz": 2.61}, "O2": {"Vzz_1e21_V_per_m2": -15.4, "asymmetry": 0.1, "isotope": "17O", "quadrupole_coupling_size_MHz": 9.51, "highest_NQR_line_MHz": 2.85}, "O3": {"Vzz_1e21_V_per_m2": 25.3, "asymmetry": 0.44, "isotope": "17O", "quadrupole_coupling_size_MHz": 15.7, "highest_NQR_line_MHz": 4.54}, "O4": {"Vzz_1e21_V_per_m2": -15.1, "asymmetry": 0.24, "isotope": "17O", "quadrupole_coupling_size_MHz": 9.32, "highest_NQR_line_MHz": 2.77}, "N1": {"Vzz_1e21_V_per_m2": -6.17, "asymmetry": 0.52, "Vzz_axis": "at 87° to the line to its nearest atom, an H", "isotope": "14N", "quadrupole_coupling_size_MHz": 3.05, "highest_NQR_line_MHz": 2.68}, "N2": {"Vzz_1e21_V_per_m2": -5.92, "asymmetry": 0.52, "Vzz_axis": "at 87° to the line to its nearest atom, an H", "isotope": "14N", "quadrupole_coupling_size_MHz": 2.93, "highest_NQR_line_MHz": 2.58}, "N3": {"Vzz_1e21_V_per_m2": 3.68, "asymmetry": 0.19, "Vzz_axis": "towards a neighbouring O", "isotope": "14N", "quadrupole_coupling_size_MHz": 1.82, "highest_NQR_line_MHz": 1.45}}}, "ground_state": {"method": "r²SCAN+rVV10", "program": "dft", "energy_above_hull_meV_per_atom": 236, "magnetic_order": "none"}, "notes_on_the_results": {"notes": ["By Löwdin's projections, N1's p orbital along the axis of Vzz holds 1.57 electrons, and the two across it 1.26 each on average; N2's p orbital along the axis of Vzz holds 1.56 electrons, and the two across it 1.26 each on average; N3's p orbital along the axis of Vzz holds 1.03 electrons, and the two across it 1.25 each on average. These counts move charge from anions to cations, so they compare only between sites with like neighbours, and to about 0.03 electron. In our tests such counts followed large changes of a gradient, but not always those of about 10%.", "The remaining notes are on the crystal's structure and ground state.", "Its volume ends 7% smaller than in the measured structure from which it began. The calculation leaves out thermal and zero-point expansion."]}, "run_times": {"this_property": ["r²SCAN+rVV10 single point with electric field gradients (76 atoms, 60 k-points): 40 s on 16 vCPUs (Intel Xeon).", "r²SCAN+rVV10 single point (76 atoms, 60 k-points): 93 s on 16 vCPUs (Intel Xeon).", "Together these used 35 vCPU-minutes."]}}